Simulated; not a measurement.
{"formula": "CoAs2O4", "space_group": "P4_2/m", "property": "lattice thermal conductivity", "of": {"temperature_K": 600}, "method": {"name": "the phonons' Boltzmann equation with three-phonon, four-phonon and isotope scattering but none by spins, and wave-like tunnelling between branches, on forces from r²SCAN+U", "program": "The DFT code, phono3py 4.13 and FourPhonon 1.3, with our own scripts for the force constants", "known_error": "In our test of r²SCAN near 300 K on 7 crystals with such strongly damped phonons, it was typically a factor of 1.4 from the measured value, and mostly too low. None of those was a metal or a magnet, or held hydrogen."}, "notes": ["The crystal is taken as perfectly ordered, and any mixing of its elements on one kind of site, as in a solid solution, would usually lower the conductivity, and greatly if their masses differ widely.", "The conductivity is a mean over directions, for the perfect lattice as it is at 0 K, whether or not that survives to this temperature.", "The force constants were fitted to the forces in 50 randomly displaced supercells, with Born charges found by perturbation theory with PBEsol+U, on the crystal as relaxed in that, with a U of 3.32 eV on Co.", "The forces are those of the antiferromagnetic state that was calculated, at 0 K. Heat that the spins carry is left out, and so is their scattering of phonons. That scattering would lower the lattice's part, above all where the spins are disordered. In our test at 300 K, MnF₂, MnO and MnTe, and NiO and Fe₂O₃ with a U, came out at 0.7 to 1.4 times their measured conductivities, but Cr₂O₃ at 3.4 times.", "The strongest bonds set the cubic forces' share, which says little of a loosely held atom.", "The carriers' medians are weighted by the heat that each mode carries, and that of the free path needn't be the product of the other two. These medians follow whichever modes still carry the heat, so more scattering can raise them.", "Branches are counted from the lowest at each wavevector.", "The phonons' mesh has 225 wavevectors, and a listed mode's share of the heat is that of all its equivalent wavevectors together. The modes nearest Γ also stand for the longer waves that the mesh misses, so their shares, and those of the lowest frequencies, depend on the mesh. The four-phonon rates are sampled at random, so the lifetime and share of a mode that is scattered mostly that way can be far off.", "Tunnelling between branches is in the conductivity, and is left out of the shares of the heat and of the medians.", "An element's sites are numbered in the order in which the structure lists them.", "The heat capacity and the diffusivity too are the vibrations' alone.", "Wavevectors q are in the reciprocal axes of the conventional cell.", "The remaining notes are on the crystal's structure and ground state.", "In our tests on oxides, the gap in r²SCAN with a U missed measured ones by 0.5 eV on average, and was about as often too wide as too narrow.", "r²SCAN+U can choose the wrong magnetic order, or give one to a crystal that really has none.", "With a U, an order of the d orbitals can distort a crystal far more than it really does."], "caution": "Some of these results are doubtful; see the notes after them.", "structure": {"cell": {"a": 8.382, "c": 5.649}, "sites": [["Co", "4i", 0, 0.5, 0.2468], ["As", "4j", 0.1705, 0.1851, 0], ["As", "4j", 0.3266, 0.6897, 0], ["O", "4j", 0.1387, 0.39, 0], ["O", "4j", 0.3615, 0.8932, 0], ["O", "8k", 0.1815, 0.6859, 0.2492]], "relaxed_in": "r²SCAN+U (U = 2.3 eV on Co)", "starting_structure": "a calculated one from the Materials Project"}, "values": {"conductivity_W_per_m_K": 2.7, "conductivity_by_axis_W_per_m_K": {"a": 2.1, "b": 2.1, "c": 3.8}, "isotopically_pure_conductivity_W_per_m_K": 2.7, "conductivity_in_100_nm_grains_W_per_m_K": 2.2, "conductivity_by_axis_within_one_100_nm_grain_W_per_m_K": {"a": 1.8, "b": 1.8, "c": 3.0}, "frequency_below_which_heat_is_carried_in_100_nm_grains_cm-1": {"50%": 55, "90%": 268}, "percent_of_heat_by_the_lowest_three_branches_in_100_nm_grains": 57, "lattice_thermal_diffusivity_mm2_per_s": 0.98, "isochoric_heat_capacity_MJ_per_m3_K": 2.72, "heat_carriers": {"median_free_path_nm": 17, "median_speed_km_per_s": 2.6, "median_lifetime_ps": 6.4, "percent_of_heat_capacity_that_carries_half_the_heat": 0.83}, "frequency_below_which_heat_is_carried_cm-1": {"50%": 48, "90%": 230}, "percent_of_heat_by_frequency_cm-1": {"0 to 50": 55, "50 to 100": 23, "100 to 150": 6, "150 to 200": 4, "200 to 250": 4, "250 to 300": 2, "300 to 350": 0, "350 to 400": 1, "400 to 450": 1, "over 450": 5}, "percent_of_heat_by_branch": {"1": 31, "2": 19, "3": 16, "4": 4, "5": 2, "6": 1, "7 to 84": 27}, "modes_that_carry_the_most_heat": [{"branch": 3, "at": "q = (1/5, 0, 1/9)", "equivalent_wavevectors": 8, "frequency_cm-1": 48, "speed_km_per_s": 4.4, "lifetime_ps": 8.7, "percent_of_heat": 4.7}, {"branch": 1, "at": "q = (1/5, 0, 0)", "equivalent_wavevectors": 4, "frequency_cm-1": 22, "speed_km_per_s": 2.7, "lifetime_ps": 37, "percent_of_heat": 4.6}, {"branch": 3, "at": "q = (0, 0, 1/9)", "equivalent_wavevectors": 2, "frequency_cm-1": 37, "speed_km_per_s": 5.4, "lifetime_ps": 24, "percent_of_heat": 4.6}, {"branch": 1, "at": "q = (1/5, 0, 1/9)", "equivalent_wavevectors": 8, "frequency_cm-1": 29, "speed_km_per_s": 2.8, "lifetime_ps": 19, "percent_of_heat": 4.0}, {"branch": 3, "at": "q = (1/5, 0, 0)", "equivalent_wavevectors": 4, "frequency_cm-1": 33, "speed_km_per_s": 4.0, "lifetime_ps": 12, "percent_of_heat": 3.4}, {"branch": 1, "at": "q = (1/5, 1/5, 1/9)", "equivalent_wavevectors": 8, "frequency_cm-1": 23, "speed_km_per_s": 2.3, "lifetime_ps": 25, "percent_of_heat": 3.3}, {"branch": 2, "at": "q = (0, 0, 1/9)", "equivalent_wavevectors": 2, "frequency_cm-1": 17, "speed_km_per_s": 2.7, "lifetime_ps": 49, "percent_of_heat": 2.3}, {"branch": 1, "at": "q = (0, 0, 1/9)", "equivalent_wavevectors": 2, "frequency_cm-1": 17, "speed_km_per_s": 2.7, "lifetime_ps": 49, "percent_of_heat": 2.3}], "heat_capacity_weighted_anharmonic_linewidth_percent_of_frequency": 4.4, "cubic_forces_at_classical_thermal_displacements_percent_of_harmonic": 22, "four_phonon_percent_of_heat_carrying_phonons_scattering": 21, "tunnelling_percent_of_conductivity": 20}, "ground_state": {"method": "r²SCAN+U", "program": "dft", "energy_above_hull_meV_per_atom": 0, "magnetic_order": "antiferromagnetic"}, "notes_on_the_results": {"notes": ["The conductivity would be 23% higher without four-phonon scattering, and unchanged in the relaxation-time approximation.", "Our own correction for the longest sound waves, which phono3py's mesh samples poorly, gives 11% of the conductivity.", "The grains' walls are taken to scatter every phonon. The conductivity in grains includes 0.55 W/(m K) of tunnelling, which was calculated again with the walls' scattering added to the modes' widths. The values by axis within one grain include tunnelling.", "Tunnelling isn't calculated again for the mean values without four-phonon scattering and with one isotope of each element, but is held at 0.55 W/(m K).", "By the fitted force constants, the lowest optical mode at Γ is 53 cm⁻¹, moving the atoms mostly perpendicular to c, with 71% of its kinetic energy on As (36% on As2 and 35% on As1) and 29% on O (20% on O3); and the lowest mode of the waves that double the cell, at M, is 29 cm⁻¹, moving the atoms mostly perpendicular to c, with 44% of its kinetic energy on As (38% on As2), 33% on Co and 23% on O. Under 40 cm⁻¹ the fit can be off by tens of cm⁻¹, and can hide a weak instability. A mode can be low because its atoms are heavy, so these shares needn't show which atom is held most loosely.", "At 600 K its phonons are strongly damped. Heat then also shifts their frequencies, which is left out, and can change the value by a third or more.", "A separate calculation of its harmonic spectrum, by frozen waves, found no imaginary mode at its own wavevectors.", "The remaining notes are on the crystal's structure and ground state.", "The crystal's structure is within 0.1 Å of space group P4_2/mbc.", "The crystal's relaxation began in space group P4_2/mbc with 28 atoms in the primitive cell, and didn't keep that symmetry."]}, "run_times": {"this_property": ["Drawing of randomly displaced supercells: 3 s on 4 vCPUs (AMD EPYC).", "r²SCAN+U single point, 54 runs (spin-polarised): from 34 s (84 atoms, 3 k-points) to 14 min (140 atoms, 3 k-points) on 16 vCPUs (AMD EPYC), summing to 1.7 h.", "PBEsol+U single point, 2 runs (28 atoms, 24 k-points, spin-polarised): 28 s each on 4 vCPUs (AMD EPYC).", "PBEsol+U search for the lowest filling of the orbitals (28 atoms, 8 k-points, spin-polarised, light settings): 1.7 min on 4 vCPUs (AMD EPYC).", "PBEsol+U relaxation, 2 runs (28 atoms, spin-polarised): 28 s (24 k-points, 8 steps) and 39 s (128 k-points, 2 steps) on 16 vCPUs (AMD EPYC).", "PBEsol+U single point with band energies, 2 runs (28 atoms, 128 k-points, spin-polarised): 28 s (bands at 6 k-points) and 41 s (bands at 46 k-points) on 16 vCPUs (AMD EPYC).", "PBEsol+U DFPT permittivity and Born charges with their ground state (28 atoms, 54 k-points, 96-point k-mesh for the field's response in a reduced basis, spin-polarised): 16 min on 16 vCPUs (AMD EPYC).", "phono3py and FourPhonon, phonon Boltzmann transport with three-phonon scattering and randomly sampled four-phonon processes, after a fit of force constants to given forces (28 atoms, 225 three-phonon q-points): 5.2 min on 16 vCPUs (AMD EPYC).", "Together these used 34 vCPU-hours."]}}